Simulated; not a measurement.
{"formula": "NaBrO3", "space_group": "P2_13", "property": "the elastic constants, and the bulk, shear and Young's moduli", "method": {"name": "small strains, starting from the crystal as relaxed in r²SCAN", "program": "VASP 6.6.1", "run_in": "r²SCAN", "as_run": ["VASP strained the relaxed crystal, in r²SCAN."], "in_general": "The cell is strained slightly along each independent direction, its atoms are relaxed, and the elastic constants are read from the stresses, in the ground state's own method and magnetic order. The moduli are Hill's means for a dense polycrystal at 0 K. They say how a perfect crystal gives at first, and nothing of when it yields or breaks. Our DFT code, VASP or ABINIT gives the forces and stresses, and our own scripts fit the constants to them. Outside our DFT code they also relax the atoms, and they correct VASP's stress for its cutoff."}, "notes": ["VASP strained the relaxed crystal, in r²SCAN."], "values": {"bulk_modulus_in_GPa": 33, "shear_modulus_in_GPa": 19, "Young's_modulus_in_GPa": 49}, "structure": {"cell": {"a": 6.66}, "sites": [["Na", "4a", 0.0772, 0.0772, 0.0772], ["Br", "4a", 0.4038, 0.4038, 0.4038], ["O", "12b", 0.0055, 0.2151, 0.4009]], "relaxed_in": "r²SCAN", "starting_structure": "a measured one from the Crystallography Open Database"}, "notes_on_the_results": {"notes": ["Elastic constants in GPa (atoms relaxed under strains of about 1%): C₁₁ = 63.9, C₁₂ = 18.2, C₄₄ = 17.2.", "A polycrystal, by Hill's mean: bulk modulus 33.5 GPa, shear modulus 19.3 GPa, Young's modulus 48.5 GPa, Poisson's ratio 0.26."]}, "run_times": {"this_calculation": ["The learned potential PET-OMat, finite-difference Hessian to precondition DFT's relaxation, 3 runs (20 atoms): 13 to 15 s each on 4 vCPUs (AMD EPYC), summing to 43 s.", "VASP, r²SCAN relaxation in a fixed cell for the elastic constants, 3 runs (20 atoms, 54 k-points): from 8.2 min (3 steps) to 22 min (6 steps) on 16 vCPUs (AMD EPYC), summing to 44 min.", "Together these used 12 vCPU-hours."]}}